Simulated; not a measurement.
{"formula": "BaScF5", "space_group": "C2/c", "property": "relaxed structure and formation energy", "method": {"name": "r²SCAN", "program": "dft", "known_error": "On oxides and halides in our tests, it missed measured formation enthalpies by 0.07 eV per atom and volumes by 1% on average. Its competing phases and elements may have used one too. Put on one zero, their energies agreed within 0.13 meV per atom in nine of ten, but about one magnetic run in fifty ended in another state."}, "notes": ["A learned potential took the relaxation's first steps, and DFT finished it. No distortion of lower symmetry was looked for, except any that an order of spins or orbitals brings, so the crystal may be unstable against one.", "The hull is built from a list of measured and predicted phases of these elements, in the same method. Most of those were relaxed by a learned potential and then loosely by DFT, which in a few left the potential's cell as it was.", "In our tests the cohesive energies of 22 transition metals missed by 0.4 eV per atom on average, and a compound carries its elements' errors in proportion.", "A label such as F1 counts that element's sites, in the structure's order.", "The formation energy is relative to bcc Ba, hcp Sc (ferromagnetic in r²SCAN, unlike the real metal; the moments lower that metal by about 40 meV per Sc atom) and F₂ molecules.", "Our list of phases has no other structure of this formula, so none was compared.", "The gap of a halide in r²SCAN is typically 25 to 35% too narrow, by our tests."], "values": {"formation_energy_eV_per_atom": -4.243, "energy_above_hull_meV_per_atom": 32, "cohesive_energy_eV_per_atom": 5.74, "band_gap_eV": 6.57, "gap_is_direct": false, "least_direct_gap_eV": 6.6, "density_g_per_cm3": 4.83, "volume_Å3_per_atom": 13.61, "magnetic_order": "none", "dimensions_of_bonding": 3, "is_polar": false, "nearest_neighbours_Å": {"Sc–F": 2.05, "Ba–F": 2.65}, "neighbours": {"Ba": "10 F at 2.65 to 2.87 Å", "Sc": "8 F at 2.05 to 2.36 Å", "F1": "2 Sc at 2.36 Å (144° apart) and 2 Ba at 2.87 Å", "F2": "1 Sc at 2.06 Å and 3 Ba (2 at 2.68 and 1 at 2.74 Å)", "F3": "2 Sc at 2.05 and 2.21 Å (113° apart) and 1 Ba at 2.65 Å"}, "shortest_distances_of_other_pairs_Å": {"Sc–Sc": 3.56, "Ba–Sc": 3.8}, "lowest_mixture_of_other_formulas": [{"formula": "Ba3Sc2F12", "space_group": "P4/mbm", "share_of_atoms": 0.809, "formation_energy_eV_per_atom": -4.279, "structure_is_by_analogy": true}, {"formula": "ScF3", "space_group": "Pm-3m", "share_of_atoms": 0.191, "formation_energy_eV_per_atom": -4.256, "structure_is_from": "the Materials Project"}], "energy_above_that_mixture_meV_per_atom": 32}, "structure": {"cell": {"a": 4.478, "b": 15.321, "c": 5.557, "beta": 91.59}, "sites": [["Ba", "4e", 0, 0.1666, 0.25], ["Sc", "4e", 0, 0.4272, 0.25], ["F", "4e", 0, 0.8793, 0.25], ["F", "8f", 0.0099, 0.3236, 0.0133], ["F", "8f", 0.2283, 0.4751, 0.5822]], "relaxed_in": "r²SCAN", "before_relaxation": {"source": "a guess, made by putting other elements into another crystal's structure, and relaxing or resizing it with learned potentials", "space_group": "C2/c", "cell": {"a": 4.532, "b": 15.228, "c": 5.525, "beta": 92.43}, "sites": [["Ba", "4e", 0, 0.1669, 0.25], ["Sc", "4e", 0, 0.4271, 0.25], ["F", "4e", 0, 0.8776, 0.25], ["F", "8f", 0.0099, 0.3237, 0.0117], ["F", "8f", 0.2287, 0.4759, 0.5806]]}}, "notes_on_the_results": {"notes": ["Through its 10 F, Ba shares faces with 2 Sc, edges with 6 Ba and 3 Sc, and corners with 2 Ba and 2 Sc. Through its 8 F, Sc shares faces with 2 Ba, edges with 3 Ba and 2 Sc, and corners with 2 Ba and 2 Sc.", "The relaxed crystal is itself among the listed phases, one built by analogy with a form of BaYF₅.", "No moments survive from a start with parallel spins.", "The band gap is indirect, from a point near k = (0.41, 0.83, 0.21) to Γ. The least direct gap lies at Γ. Here k is in the reciprocal axes of the conventional cell."]}, "run_times": {"relaxation_and_ground_state": ["The learned potential PET-MAD, first guess at the structure, which DFT may not use (14 atoms): 14 s on 4 vCPUs (AMD EPYC).", "r²SCAN single point, 2 runs (14 atoms): 15 s (48 k-points, spin-polarised) and 24 s (216 k-points) on 4 vCPUs (AMD EPYC).", "r²SCAN relaxation (14 atoms, 48 k-points, 5 steps): 20 s on 4 vCPUs (AMD EPYC).", "r²SCAN single point with band energies (14 atoms, 48 k-points, bands at 121 k-points): 10 s on 16 vCPUs (AMD EPYC).", "r²SCAN single point with band energies (14 atoms, 48 k-points, bands at 21 k-points): 10 s on 4 vCPUs (AMD EPYC).", "Together these used 8.2 vCPU-minutes."]}}